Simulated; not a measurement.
{"formula": "Pt3AgB", "space_group": "Imm2", "property": "optical response and colour of a metal", "method": {"name": "r²SCAN", "program": "dft", "known_error": "In our tests on 21 metals, its reflectance near 633 nm missed the measured one by 4 percentage points in the median, but by 19 to 28 in copper, TiN and AuAl₂, and in an earlier test by 38 in VN."}, "notes": ["The spectrum is that of independent particles, without local fields or spin–orbit coupling. The free electrons' damping isn't calculated, but taken as 0.1 eV. The transitions between bands are smeared by 0.1 eV, and their lifetimes, which would smooth peaks and dips, are left out.", "A reflectance is a flat surface's at normal incidence, and the colour is that of its mirror reflection in daylight. They and ε are means over polarisations. The film is free-standing and has that mean ε, and the sunlight is AM1.5G. The sphere is far smaller than the wavelength, and a value for a range is a mean over photon energy.", "r²SCAN puts the filled d bands of Ag too high, so any transitions from them begin too low, in a true metal by some tenths of an eV.", "The lowest plasmon is taken as the first energy at which ε₁ rises through zero with an ε₂ under 2, or under 5 if that zero is sharp. The strongest peak of energy loss can lie far higher. Over 8 eV ε₁ often grazes zero, so the plasmon can be many eV wide, and another zero could have counted. Its energy hasn't been tested against measurement."], "caution": "The crystal's structure or ground state is in some doubt; see the notes after the results.", "structure": {"cell": {"a": 2.775, "b": 5.541, "c": 9.299}, "sites": [["Pt", "2a", 0, 0, 0], ["Pt", "4d", 0, 0.2555, 0.2709], ["Ag", "2a", 0, 0, 0.5342], ["B", "2b", 0, 0.5, 0.6797]], "relaxed_in": "r²SCAN", "starting_structure": "a calculated one from the Alexandria database"}, "values": {"unscreened_plasma_energy_of_free_electrons_eV": 5.77, "least_unscreened_plasma_energy_over_polarisations_eV": 4.55, "polarisation_of_plasmon_and_onset": "along a", "lowest_plasmon_eV": 21.01, "interband_onset_eV": null, "reflectance_percent": {"450 nm": 49, "550 nm": 57, "633 nm": 60, "650 nm": 61}, "permittivity_at_633_nm": {"ε1": -6.8, "ε2": 19}, "interband_ε2": {"0.5 eV": 12, "0.75 eV": 37, "1 eV": 38, "1.25 eV": 32, "1.5 eV": 27, "2 eV": 18, "3 eV": 11, "5 eV": 7.5}, "plasmonic_quality_−ε1/ε2_at_633_nm": 0.36, "colour_CIELAB": {"L*": 80, "a*": 0, "b*": 8, "C*": 8}, "sunlight_absorbed_by_an_opaque_piece_percent": 37, "daylight_through_a_10_nm_film_percent": 27, "width_of_hyperbolic_range_eV": 0.0, "absorption_of_a_small_sphere_in_water_um2_per_um3": {"400 to 700 nm": 19, "700 to 1350 nm": 4.8}, "mean_interband_ε2_from_800_to_2500_nm": 32}, "ground_state": {"method": "r²SCAN", "program": "dft", "energy_above_hull_meV_per_atom": 10, "magnetic_order": "none"}, "notes_on_the_results": {"notes": ["The free electrons' plasma energy is 5.77 eV (7.5 along a, 4.6 along b and 4.8 along c). The plasmon is given for light polarised along a, where the crystal conducts best. That polarisation's ε₁ first rises through zero at 3.63 eV, but with an ε₂ of 9.4 that is too damped to count as a plasmon. The lowest zero that is sharp, or has little loss, is the plasmon at 21.01 eV.", "Up to 8 eV, the mean ε₂ of the transitions between bands has a local peak of 42 at 0.9 eV. For light polarised along a, the ε₂ of the transitions between bands is already over 1 at 0.3 eV, the lowest energy that is looked at, so no onset is given. A clear window, in which it stays under 1 just above the plasmon, is looked for only where the plasmon lies under 5 eV.", "At 633 nm, depending on the polarisation, it reflects 57% along a, 65% along b and 59% along c, a contrast of 8 points.", "The absorption of a small sphere of it in water has no strong, clear peak between 0.5 and 5 eV, but rises to 52 μm² per μm³ by 5 eV. The sphere's plasmon needs ε₁ near −3.5 and a small ε₂.", "From 5.99 eV to 6.85 eV, ε₁ is negative for one polarisation and positive for another, and that is the widest of several such stretches. But to count as hyperbolic it has to be larger in size than ε₂ in both, and no such range is 0.05 eV wide. Within that stretch it comes nearest at 6.52 eV, where ε is −0.53 + 5.6i along a, 0.91 + 5.9i along b and 0.21 + 6.4i along c.", "The remaining notes are on the crystal's structure and ground state.", "The crystal lies 10 meV per atom above another structure of this formula, one from OQMD in space group C2/m."]}, "run_times": {"this_property": ["r²SCAN single point with independent-particle optics (5 atoms, 960 k-points, 480-point k-mesh for the optics, 78 bands, k·p interpolation between the k-points): 64 s on 4 vCPUs (Intel Xeon)."]}}